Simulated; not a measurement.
{"formula": "BaCu4S4", "space_group": "I4/m", "property": "plasma frequency and Fermi velocity", "method": {"name": "r²SCAN", "program": "The DFT code and BoltzTraP2 26.3.1", "known_error": "In our tests on 28 metals, its plasma frequencies missed the measured ones by 13% in the median and were mostly too high, most of all in the magnets Fe and FeSn, at 1.7 and 2.6 times the measured."}, "notes": ["BoltzTraP2 interpolated the bands from 181 irreducible k-points. The sums over the Fermi surface are at 300 K, without spin–orbit coupling. The plasma frequency is Drude's, unscreened. All electrons are taken to have one mean free path λ, which isn't calculated. Correlations that make electrons heavier are left out."], "structure": {"cell": {"a": 9.415, "c": 3.827}, "sites": [["Ba", "2a", 0, 0, 0], ["Cu", "8h", 0.189, 0.3473, 0], ["S", "8h", 0.2308, 0.5843, 0]], "relaxed_in": "r²SCAN", "starting_structure": "a calculated one from the Alexandria database"}, "values": {"plasma_frequency_eV": 2.42, "rms_fermi_velocity_1e5_m_per_s": 2.84, "resistivity_times_mean_free_path_1e-16_ohm_m2": 25.2, "lowest_plasma_frequency_eV": 1.93, "highest_plasma_frequency_eV": 3.18, "resistivity_times_mean_free_path_along_best_axis_1e-16_ohm_m2": 13.7, "resistivity_times_mean_free_path_along_worst_axis_1e-16_ohm_m2": 43.0}, "ground_state": {"method": "r²SCAN", "program": "dft", "energy_above_hull_meV_per_atom": 14, "magnetic_order": "none"}, "notes_on_the_results": {"notes": ["The plasma frequency is 1.93 eV in the ab plane and 3.18 along c, with a root mean square of 2.42. On their own k-mesh, these sums have 0.52 states per eV and atom at the Fermi level.", "The resistivity times λ is 43.0 × 10⁻¹⁶ Ω m² in the ab plane and 13.7 along c, with a harmonic mean of 25.2."]}, "run_times": {"this_property": ["r²SCAN single point with band energies, 3 runs (9 atoms, 320 k-points): from 11 s (bands at 181 k-points) to 15 s (bands at 96 k-points) on 16 vCPUs (AMD EPYC), summing to 38 s.", "BoltzTraP2, band interpolation and Boltzmann transport, 2 runs (9 atoms, 5 bands): 3 s (96 irreducible k-points) and 3 s (181 irreducible k-points) on 4 vCPUs (AMD EPYC).", "Together these used 11 vCPU-minutes."]}}